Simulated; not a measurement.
{"material": "Eu on CdS(10-10)", "family": "semiconductors under one contact", "design": {"semiconductor": "CdS", "face": "(10-10)", "contact": "Eu"}, "name": "Eu on CdS(10-10)", "semiconductor": "CdS", "semiconductor_face": "(10-10)", "contact": "Eu", "contact_structure": "bcc", "contact_space_group": "Im-3m", "spin": "collinear, started from parallel moments", "terminating_element": null, "segregated_element": null, "method": "Periodic cells of alternating semiconductor and contact, each with two interfaces and its own orientation of the contact, which takes the strain. The learned potential PET-MAD chose each cell's endings and arrangement. Our DFT code then relaxed all but the semiconductor's middle in r²SCAN (PAW, 480 eV). A barrier joins r²SCAN's Fermi level to the bulk's HSE06 band edges through the electrostatic potential in that middle, with spin–orbit coupling in the valence edge. It and the interface energy are means of the cell's two interfaces. The interface energy is against the bulk semiconductor and the strained contact, whose strain energy is r²SCAN's, at the chemical potentials given, which are in the middle of any range that is left free, and against the pure element for any added atoms. What any stress in that crystal adds to their difference is taken out. The comparison with measurements doesn't test that strain energy. The interface energy with no reservoir has each cell at the potentials that favour it least, of those that the two crystals allow. A relaxation has settled once its forces are under 0.12 eV/Å and the next step promises under 0.03 eV, or once they are under 0.35 eV/Å and two steps have gained under 0.03 eV.", "check_against_measurements": {"summary": "The calculated electron barriers were compared with 84 published values, for cleanly laid metals and a few silicides on 16 semiconductors, and their difference between two semiconductors under one contact was 0.42 eV off (root mean square), or 0.38 eV without two partly finished cases. Diamond, SiC, GaN and ZnO were then set aside, as their barriers had been 0.6 to 1.2 eV off in separate checks of changing the contact, and on the other eleven it was 0.30 eV off, against 0.58 eV for predicting none, with barriers that were 0.16 eV too low on average, and nearly 0.4 eV on ZnS, ZnTe and CdTe. The difference between two contacts on one III–V crystal was worse than predicting none, and so was that between two nitrides or other such compounds on Si or Ge. On Ge, counting a later comparison, six of the seven contacts that were calculated under 0.35 eV measure 0.49 to 0.60. The ordered alloys, InAs, GaSb, AlSb, AlP, BP, BAs, BeTe, CdSe, the polar faces of CdS, compound contacts on any of these but Si and Ge, hole barriers, interface energies and the effect of changing the face are unchecked.", "properties": {"electron barrier": {"bar": "missed, with an error in a change of 0.42 eV, against a bar of 0.40 and 1.50 for predicting no change, once two partly finished cases are counted", "least_change_taken_as_resolved": "0.45 eV"}}, "failed": {"a barrier's change between two contacts on one III–V crystal": "an error in a change of 0.22 eV, against a bar of 0.40 and 0.17 for predicting no change", "a barrier's change between two nitrides or other such compounds on Si or Ge": "an error in a change of 0.36 eV, against a bar of 0.40 and 0.26 for predicting no change"}}, "notes": ["every interface is clean and at 0 K; the search lets the outer 3 to 4 Å of each crystal mix, which for a reactive metal can take up most or all of the contact, as that may be only 11 Å thick", "the search is short and can miss the lowest arrangement, and the barriers have no image lowering or band bending", "the k-mesh is shifted to leave out the zone's centre, so states at a band's very edge aren't sampled; a negative barrier means that the Fermi level lies in the band, and its size is rough", "VASP supplied the band edges' small steps from the k-mesh to the true extrema, and the spin–orbit shift", "the learned potential was given Sr in place of Eu"], "caution": "Some of these results are doubtful; see the notes after them.", "electron_barrier_eV": -0.16, "hole_barrier_eV": 2.33, "hse06_band_gap_eV": 2.16, "interface_energy_J_per_m2": -5.47, "interface_energy_with_no_reservoir_J_per_m2": -5.12, "values_are": "means over the cells", "cells_without_a_result": 0, "barrier_standard_error_eV": 0.14, "barrier_standard_error_is": "from the 0.14 eV by which such a contact's cells usually scatter", "chemical_potentials_against_the_elements_eV": {"Cd": -0.81, "S": -0.81, "Eu": 0.0}, "cells": [{"contact_face": "(100)", "contact_strains_percent": [1.6, -6.2], "area_angstrom2": 113.1, "formula": "Cd61Eu36S67", "electron_barrier_eV": -0.16, "hole_barrier_eV": 2.33, "interface_energy_J_per_m2": -5.47, "rough_electron_barriers_at_the_semiconductors_upper_and_lower_faces_from_the_field_in_its_middle_eV": [-0.27, -0.06], "depth_of_the_deepest_atom_whose_bonding_differs_from_the_bulks_angstrom": 4.2, "k_mesh": [4, 2, 1], "largest_force_eV_per_angstrom": 0.078, "relaxation_settled": true, "thickest_mixed_layer_angstrom": 9.2, "contact_atoms": 36, "contact_atoms_over_3.6_angstrom_from_the_semiconductors": 0, "structure_from_the_learned_potential": {"lattice_angstrom": [[8.341, 0.0, 0.0], [0.0, 13.555, 0.0], [0.849, 0.098, 40.74]], "species": ["Cd", "S", "S", "S", "S", "Cd", "Cd", "Cd", "S", "Eu", "Eu", "Eu", "Eu", "Eu", "S", "S", "S", "S", "S", "Eu", "Eu", "Eu", "S", "Eu", "Eu", "S", "S", "Cd", "Eu", "Cd", "Cd", "Cd", "Cd", "S", "Cd", "Cd", "Cd", "Eu", "Cd", "S", "S", "S", "Cd", "Cd", "S", "Cd", "Cd", "S", "Cd", "S", "Cd", "S", "Cd", "S", "Cd", "S", "Cd", "S", "Cd", "S", "Cd", "S", "Cd", "S", "Cd", "S", "Cd", "S", "Cd", "S", "Cd", "S", "Cd", "S", "Cd", "S", "Cd", "S", "Cd", "S", "Cd", "S", "Cd", "S", "Cd", "S", "Cd", "S", "Cd", "S", "Cd", "S", "Cd", "S", "Cd", "S", "Cd", "S", "Cd", "S", "Cd", "S", "Cd", "S", "Cd", "S", "Cd", "S", "Cd", "S", "Cd", "Cd", "S", "S", "S", "S", "Cd", "Cd", "Eu", "S", "Eu", "Cd", "Cd", "Cd", "Cd", "Cd", "S", "Cd", "Cd", "Eu", "S", "Eu", "Eu", "S", "Eu", "Eu", "S", "S", "S", "Eu", "Eu", "Eu", "S", "S", "Eu", "S", "Eu", "S", "Cd", "Cd", "Eu", "Eu", "Eu", "Eu", "Eu", "Eu", "S", "S", "Eu", "Eu", "Eu", "Eu", "Eu", "Eu"], "cartesian_positions_angstrom": [[0.624, 2.318, -21.836], [6.594, 9.534, -18.942], [6.598, 5.241, -18.943], [2.447, 9.519, -18.931], [6.695, 0.287, -18.425], [2.765, 4.186, -18.889], [2.317, 1.092, -19.714], [4.308, 2.791, -16.963], [4.383, 7.381, -15.628], [2.353, 9.515, -16.022], [6.448, 5.201, -15.847], [1.844, 0.543, -16.448], [6.448, 13.713, -15.443], [2.25, 5.153, -15.737], [8.344, 2.804, -15.736], [0.241, 7.337, -15.705], [4.438, 11.541, -15.793], [8.781, 11.712, -15.591], [3.858, 1.502, -14.706], [6.58, 9.551, -15.261], [3.103, 12.548, -13.336], [4.323, 2.893, -12.268], [2.325, 4.899, -12.935], [0.148, 2.911, -12.856], [0.236, 6.864, -12.632], [6.38, 4.965, -12.877], [6.588, 8.873, -12.195], [8.591, 11.998, -11.212], [4.326, 7.036, -12.452], [6.505, 0.236, -11.94], [5.54, 11.147, -11.146], [4.336, 0.191, -10.063], [2.713, 10.488, -10.697], [2.112, 7.693, -10.444], [7.139, 1.964, -9.781], [1.731, 0.835, -10.924], [1.535, 3.228, -9.658], [8.079, 9.143, -9.534], [6.257, -0.122, -7.877], [6.234, 10.841, -7.986], [6.257, 3.973, -7.935], [1.999, 10.763, -7.984], [2.202, 6.83, -8.016], [2.046, 13.437, -8.203], [2.118, 4.339, -7.511], [6.238, 6.302, -7.163], [4.124, 10.238, -6.644], [4.194, 7.62, -6.655], [4.222, 3.191, -6.559], [4.105, 0.672, -6.636], [-0.071, 10.317, -6.534], [0.004, 7.628, -6.793], [-0.035, 3.244, -6.539], [0.048, 0.687, -6.678], [0.0, 0.003, -4.214], [0.0, 11.004, -4.214], [0.0, 6.781, -4.214], [0.0, 4.226, -4.214], [4.17, 0.003, -4.214], [4.17, 11.004, -4.214], [4.17, 6.781, -4.214], [4.17, 4.226, -4.214], [6.256, 10.169, -3.01], [6.256, 7.615, -3.01], [6.256, 3.392, -3.01], [6.256, 0.837, -3.01], [2.085, 10.169, -3.01], [2.085, 7.615, -3.01], [2.085, 3.392, -3.01], [2.085, 0.837, -3.01], [2.085, 0.003, -0.602], [2.085, 11.004, -0.602], [2.085, 6.781, -0.602], [2.085, 4.226, -0.602], [6.256, 0.003, -0.602], [6.256, 11.004, -0.602], [6.256, 6.781, -0.602], [6.256, 4.226, -0.602], [0.0, 10.169, 0.602], [0.0, 7.615, 0.602], [0.0, 3.392, 0.602], [0.0, 0.837, 0.602], [4.17, 10.169, 0.602], [4.17, 7.615, 0.602], [4.17, 3.392, 0.602], [4.17, 0.837, 0.602], [4.17, 0.003, 3.01], [4.17, 11.004, 3.01], [4.17, 6.781, 3.01], [4.17, 4.226, 3.01], [0.0, 0.003, 3.01], [0.0, 11.004, 3.01], [0.0, 6.781, 3.01], [0.0, 4.226, 3.01], [2.085, 10.169, 4.214], [2.085, 7.615, 4.214], [2.085, 3.392, 4.214], [2.085, 0.837, 4.214], [6.256, 10.169, 4.214], [6.256, 7.615, 4.214], [6.256, 3.392, 4.214], [6.256, 0.837, 4.214], [6.139, 0.024, 6.488], [6.311, 10.966, 6.769], [6.136, 6.59, 6.432], [6.295, 4.06, 6.686], [2.094, -0.06, 6.638], [2.234, 10.905, 6.664], [1.876, 6.615, 6.544], [1.973, 4.054, 6.681], [4.228, 9.797, 7.871], [4.14, 3.312, 7.787], [4.017, 7.308, 7.688], [8.27, 0.616, 7.861], [4.203, 0.693, 8.022], [8.135, 7.473, 7.857], [8.288, 3.218, 8.173], [0.15, 10.032, 7.897], [6.142, 12.399, 9.494], [4.124, 4.358, 10.166], [5.853, 6.774, 9.821], [1.486, 4.805, 10.071], [0.849, 13.933, 10.408], [1.197, 7.839, 10.298], [1.12, 11.041, 10.321], [4.519, 1.648, 10.856], [5.208, 9.78, 10.341], [7.422, 2.928, 11.041], [1.726, 2.57, 12.071], [4.785, 4.108, 13.076], [5.991, 6.948, 12.761], [0.258, 5.57, 13.078], [3.69, 9.105, 12.823], [1.502, 10.945, 12.877], [3.086, 13.392, 13.323], [7.286, 9.628, 12.685], [2.988, 5.557, 14.759], [4.609, 1.696, 15.109], [5.41, 11.624, 13.585], [6.905, 0.617, 13.576], [1.744, 3.061, 15.615], [5.511, 7.007, 15.729], [7.672, 4.958, 15.783], [3.468, 9.128, 15.862], [1.314, 11.001, 15.703], [7.54, 9.112, 15.738], [1.288, 7.211, 16.258], [0.86, 0.284, 15.404], [5.52, 11.236, 16.332], [5.589, 2.871, 17.325], [7.51, 9.482, 18.785], [7.619, 5.172, 18.802], [7.726, 13.611, 17.903], [3.477, 9.475, 18.799], [3.459, 5.161, 18.845], [3.522, 13.674, 18.001], [5.499, 7.299, 18.811], [1.378, 11.577, 18.644], [5.436, 11.882, 21.968], [5.379, 7.421, 21.912], [6.022, 2.252, 20.619], [1.145, 11.773, 21.621], [1.184, 7.446, 21.903], [0.687, 2.951, 22.147]]}, "structure_relaxed_in_r2scan": {"lattice_angstrom": [[8.341, 0.0, 0.0], [0.0, 13.555, 0.0], [0.806, -0.137, 39.791]], "species": ["Cd", "S", "S", "S", "S", "Cd", "Cd", "Cd", "S", "Eu", "Eu", "Eu", "Eu", "Eu", "S", "S", "S", "S", "S", "Eu", "Eu", "Eu", "S", "Eu", "Eu", "S", "S", "Cd", "Eu", "Cd", "Cd", "Cd", "Cd", "S", "Cd", "Cd", "Cd", "Eu", "Cd", "S", "S", "S", "Cd", "Cd", "S", "Cd", "Cd", "S", "Cd", "S", "Cd", "S", "Cd", "S", "Cd", "S", "Cd", "S", "Cd", "S", "Cd", "S", "Cd", "S", "Cd", "S", "Cd", "S", "Cd", "S", "Cd", "S", "Cd", "S", "Cd", "S", "Cd", "S", "Cd", "S", "Cd", "S", "Cd", "S", "Cd", "S", "Cd", "S", "Cd", "S", "Cd", "S", "Cd", "S", "Cd", "S", "Cd", "S", "Cd", "S", "Cd", "S", "Cd", "S", "Cd", "S", "Cd", "S", "Cd", "S", "Cd", "Cd", "S", "S", "S", "S", "Cd", "Cd", "Eu", "S", "Eu", "Cd", "Cd", "Cd", "Cd", "Cd", "S", "Cd", "Cd", "Eu", "S", "Eu", "Eu", "S", "Eu", "Eu", "S", "S", "S", "Eu", "Eu", "Eu", "S", "S", "Eu", "S", "Eu", "S", "Cd", "Cd", "Eu", "Eu", "Eu", "Eu", "Eu", "Eu", "S", "S", "Eu", "Eu", "Eu", "Eu", "Eu", "Eu"], "cartesian_positions_angstrom": [[1.334, 2.757, -21.016], [6.603, 9.521, -18.362], [6.664, 5.263, -18.558], [2.426, 9.508, -18.43], [6.576, 0.24, -18.724], [2.453, 4.561, -18.63], [2.324, 0.773, -19.127], [4.069, 2.904, -16.792], [4.39, 7.365, -15.413], [2.307, 9.592, -15.498], [6.44, 5.171, -15.602], [1.986, 0.417, -15.804], [6.369, 13.955, -15.728], [2.22, 5.301, -15.476], [8.374, 2.705, -15.49], [0.2, 7.382, -15.432], [4.363, 11.72, -15.674], [8.473, 11.763, -15.545], [4.1, 1.69, -14.417], [6.46, 9.571, -15.154], [3.884, 12.709, -13.057], [4.417, 3.111, -12.068], [2.363, 4.979, -12.725], [0.218, 3.024, -12.71], [0.243, 6.979, -12.475], [6.452, 5.035, -12.701], [6.663, 8.971, -12.055], [8.892, 11.967, -12.724], [4.378, 7.174, -12.388], [6.763, 0.094, -11.771], [5.024, 10.867, -10.692], [4.346, 0.233, -10.016], [2.656, 9.945, -12.13], [2.016, 7.87, -10.4], [7.088, 2.101, -9.829], [1.596, 0.449, -10.959], [1.625, 3.024, -9.79], [8.463, 10.09, -9.928], [6.337, -0.083, -7.98], [6.288, 10.804, -8.022], [6.257, 4.014, -7.933], [2.003, 10.82, -7.835], [2.116, 6.847, -8.05], [2.031, 13.422, -8.127], [2.141, 4.3, -7.66], [6.238, 6.392, -7.272], [4.168, 10.203, -6.673], [4.158, 7.598, -6.655], [4.209, 3.199, -6.591], [4.139, 0.671, -6.642], [-0.044, 10.15, -6.525], [0.012, 7.561, -6.687], [0.015, 3.299, -6.589], [0.044, 0.744, -6.631], [0.0, 0.003, -4.214], [0.0, 11.004, -4.214], [0.0, 6.781, -4.214], [0.0, 4.226, -4.214], [4.17, 0.003, -4.214], [4.17, 11.004, -4.214], [4.17, 6.781, -4.214], [4.17, 4.226, -4.214], [6.256, 10.169, -3.01], [6.256, 7.615, -3.01], [6.256, 3.392, -3.01], [6.256, 0.837, -3.01], [2.085, 10.169, -3.01], [2.085, 7.615, -3.01], [2.085, 3.392, -3.01], [2.085, 0.837, -3.01], [2.085, 0.003, -0.602], [2.085, 11.004, -0.602], [2.085, 6.781, -0.602], [2.085, 4.226, -0.602], [6.256, 0.003, -0.602], [6.256, 11.004, -0.602], [6.256, 6.781, -0.602], [6.256, 4.226, -0.602], [0.0, 10.169, 0.602], [0.0, 7.615, 0.602], [0.0, 3.392, 0.602], [0.0, 0.837, 0.602], [4.17, 10.169, 0.602], [4.17, 7.615, 0.602], [4.17, 3.392, 0.602], [4.17, 0.837, 0.602], [4.17, 0.003, 3.01], [4.17, 11.004, 3.01], [4.17, 6.781, 3.01], [4.17, 4.226, 3.01], [0.0, 0.003, 3.01], [0.0, 11.004, 3.01], [0.0, 6.781, 3.01], [0.0, 4.226, 3.01], [2.085, 10.169, 4.214], [2.085, 7.615, 4.214], [2.085, 3.392, 4.214], [2.085, 0.837, 4.214], [6.256, 10.169, 4.214], [6.256, 7.615, 4.214], [6.256, 3.392, 4.214], [6.256, 0.837, 4.214], [6.278, 0.125, 6.54], [6.326, 11.056, 6.702], [6.209, 6.506, 6.434], [6.534, 4.031, 6.671], [2.094, 0.011, 6.676], [2.198, 10.969, 6.637], [1.881, 6.593, 6.579], [2.043, 4.055, 6.716], [4.244, 9.903, 7.721], [4.304, 3.434, 7.674], [4.085, 7.396, 7.566], [8.312, 0.75, 7.895], [4.238, 0.769, 7.972], [8.163, 7.487, 7.882], [8.567, 3.354, 8.632], [0.089, 10.059, 7.839], [6.109, 12.584, 9.654], [4.698, 4.465, 10.038], [5.81, 7.154, 9.753], [2.227, 5.35, 10.432], [0.852, 13.891, 10.416], [0.971, 7.965, 10.499], [0.942, 11.044, 10.3], [4.084, 1.686, 10.621], [5.142, 9.949, 10.201], [6.957, 2.324, 11.22], [1.454, 2.816, 11.687], [4.432, 4.158, 12.927], [5.598, 7.092, 12.645], [-0.346, 5.466, 12.536], [3.561, 9.368, 12.561], [1.329, 11.052, 12.871], [2.847, 13.496, 13.108], [7.184, 9.652, 12.623], [3.373, 5.335, 15.32], [4.268, 1.817, 14.762], [5.265, 11.766, 13.256], [6.735, 0.514, 14.037], [1.584, 3.104, 15.438], [5.563, 7.17, 15.481], [7.745, 5.135, 15.363], [3.456, 9.187, 15.54], [1.291, 11.035, 15.61], [7.542, 9.213, 15.522], [1.338, 7.226, 15.667], [1.005, 0.291, 15.467], [5.644, 11.338, 16.087], [5.726, 2.622, 16.933], [7.509, 9.421, 18.466], [7.698, 5.042, 18.346], [8.01, 13.767, 18.132], [3.507, 9.408, 18.439], [3.622, 5.292, 18.132], [3.524, 13.668, 17.232], [5.617, 7.274, 18.419], [1.373, 11.399, 18.408], [5.337, 11.535, 21.274], [5.388, 7.229, 21.379], [5.686, 2.437, 20.109], [1.092, 11.502, 21.302], [1.138, 7.246, 21.431], [0.57, 2.634, 21.518]]}}], "notes_on_the_results": {"notes": ["in cell 1 the two interfaces together are rich in the semiconductor's anions, as the search could choose among a face's endings and add atoms; a real contact with fewer to draw on could have another barrier", "in cell 1 none of the contact's atoms is clear of the semiconductor's, so the Fermi level is the reacted layer's, which needn't be a metal", "a thin film of so reactive a metal may not keep the strain whose energy is taken out of the interface energy, and that strain energy is worth about 0.02 J/m², or under 1% of the interface energy", "at electron barriers under 0.18 eV the Fermi level is inside r²SCAN's own conduction band, whose electrons may hold the barrier up", "in its cell the two crystals have mixed, so the interface isn't abrupt: the barrier there is that of the mixed layer found, and not of the contact's own crystal and face, and the interface energy includes the heat of that reaction, as far as this thin cell and short search let it go", "the search could add or remove atoms at the chemical potentials given, as if from a reservoir, and the interface energy includes what that gained; had the two crystals been their only source, with pure elements left over, the same cells would give −5.12 J/m², or less if those elements reacted in turn", "in cell 1 the thin contact has sheared, changed its structure or lost its order, as most atoms in its middle have left its crystal's sites, and the interface energy includes what that gained", "the learned potential has this contact's own cell up to 8% from r²SCAN's, so its choice of cells is less sure", "the calculated gap is 0.2 to 0.4 eV narrower than the measured one", "the learned potential has no spin; in r²SCAN the moments were started parallel, and some may have turned over; no other start was tried, though another order may lie lower, and the real crystal may be antiferromagnetic or nonmagnetic"]}, "run_times": ["structure search with the learned potential PET-MAD, 3 runs (159 to 167 atoms): 844 to 964 s each on 16 vCPUs (AMD EPYC, Intel Xeon).", "r²SCAN relaxation in our DFT code (164 atoms): 1,637 s on 60 vCPUs (AMD EPYC).", "r²SCAN single point in our DFT code (164 atoms): 3,949 s on 60 vCPUs (AMD EPYC).", "r²SCAN relaxation of the bulk contact, strained and unstrained, in our DFT code (1 atoms): 29 s on 4 vCPUs (AMD EPYC)."]}